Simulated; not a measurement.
{"property": "core-level binding energies and their shifts (XPS)", "surface": "bare Mo(110)", "species": "MoF6 (molybdenum hexafluoride), adsorbed whole. 4 of its F are each bonded to 1 Mo of the surface.", "structure_from": "r²SCAN+rVV10 in our DFT code relaxed it, after a search with a learned potential. It's the lowest structure found in which the adsorbate stays whole, but the search also met a lower product of a reaction. In that functional it lies at -3.43 eV from the clean slab and the free adsorbate.", "series": ["Core levels after adsorption of compounds of Mo on bare Mo(110), changing the ligands", "Core levels after adsorption of the compounds MF6 on bare Mo(110), changing the central atom M", "Core levels after adsorption of MoF6 on the close-packed faces of bare metals, changing the metal", "Core levels after adsorption of MoF6 on the metals, nitrides and oxides that meet in selective deposition, changing the surface"], "slab": "The slab was cut from the bulk crystal, with 4 atomic layers. The lowest 2 are held at the bulk's places. Here its cell has 65 Mo and 6 F in all, on 1.12 nm², which makes 0.89 of the added species per nm².", "definition": "A binding energy is the energy that takes one electron out of that atom's core shell, with the other electrons relaxed and the nuclei held, as in the main line of an X-ray photoelectron spectrum (XPS). It counts from the Fermi level. For a shift from a gas, the clean face's work function is added. A shift is this line less the other, so that a positive one is a higher binding energy. Its initial-state part is the change in the depth of the shell's Kohn–Sham level without a hole, and its final-state part is the rest, which is negative where the hole is better screened. Satellites, multiplets and vibrations are left out.", "method": "Plane-wave PAW DFT in VASP 6.6.1, in r²SCAN, RPBE and PBEsol, all on that one structure, with a cutoff of 450 eV, real-space projectors, Gaussian smearing of 0.15 eV, a Γ-centred 3×3 mesh, and the Coulomb kernel cut off across the vacuum. The PAW files are Mo_sv and F. Each energy is the difference of two self-consistent total energies, with and without the hole (ΔSCF). The hole is spherical and has no spin, and the rest of the core is frozen. The runs are spin-polarised, with a free moment. The electron goes to the Fermi level. Our own classical correction, for a charge and its mirror image with the calculated dipole, takes out the repulsion of the hole's periodic images. Charges are Bader's, from critic2, and count the hole's own. They're only a rough guide to a shift, since a hole makes its atom's basin swell, and the border between two atoms of one element moves easily. So a species' gain of Bader electrons overstates what the hole draws from the slab, most of all where its atom is bonded to the surface. A bond here is a distance within about 0.4 Å of the sum of two covalent radii.", "scale": "The calculation gives only differences, so each functional is made to match one measured line of each element, which no shift depends on: Mo 3d5/2 at 227.9 eV from the Fermi level in molybdenum (as given by the X-Ray Data Booklet); F 1s at 694.31 eV in HF gas (as given by Beach, 1985).", "known_errors": "Our lab check was on faces of metals, clean and with atoms or small molecules. r²SCAN missed 19 measured shifts of the substrate's own top atoms by 0.07 eV on average, or 20% of their mean size (RPBE by 0.06 eV and PBEsol by 0.06 eV), and by 0.1 at most, and had the right sign in 15 of the 15 of 0.2 eV or more. It missed 34 binding energies by 0.20 eV on average, or 0.05% (RPBE by 0.26 eV and PBEsol by 0.27 eV), and by 0.7 at most. In a change of those from one species or surface to another it missed by 0.29 eV, or 23% of the changes' mean size. That met our own marks. It had no case like this one, with such a species on this sort of substrate, so these values' errors may be larger. A transition metal's own line in a compound is less sure: r²SCAN missed 6 measured shifts of Ti, Cr, Fe and Co between gases by 0.45 eV on average, or 18% (HSE06 by 0.30 eV). On the molecules by which we chose the PAW files, r²SCAN's shifts differed on average from those of all-electron PySCF, whose whole core relaxes, by 0.17 eV for Mo (3%; 4 molecules; 0.04 eV in the final-state part alone) and 0.03 eV for F (3%; 8 molecules; 0.01 eV in the final-state part alone). In tests on Al, Cu or Ru, a line moved by 0.02 eV on average and 0.07 at most with the holes twice as far apart, at the same coverage (6 holes, in PBEsol); by 0.01 eV on average and 0.02 at most with a finer k-mesh (6 holes, in PBEsol); by 0.04 eV on average and 0.14 at most with a cutoff of 600 eV and exact projectors (6 holes, in r²SCAN). At the top of a tall species the holes' distance moved one by 0.11 eV. No thicker slab of a metal was tested. No shift of a surface species from a free molecule was checked against measurements, and such a one also has the error of the face's vacuum level. The lines are for this coverage, and include the field of the species in the other cells. In three PBEsol tests outside metals, a quarter of the coverage moved a line by 0.14 to 0.37 eV, or 14 to 27% of the species' change to the vacuum level. A line also depends on its structure: bonds 0.02 Å shorter moved one molecule's Hf 4f by 0.22 eV.", "substrate": {"about": "Its own lines are of a hole in a supercell of 64 atoms of the bulk crystal, at the slab's calculated lattice. The scales' crystals have lattices of their own, so even a pure metal's line can differ a little from the one that sets its scale.", "binding_energy_eV": {"Mo 3d5/2": {"r²SCAN": 227.9, "RPBE": 227.9, "PBEsol": 227.9}}, "clean_face's_work_function_eV": {"r²SCAN": 4.63, "RPBE": 4.45, "PBEsol": 4.74}, "work_function_with_the_species_in_r²SCAN_eV": 5.42}, "lines": [{"line": "Mo 3d5/2", "atom": "Mo1", "which_is": "Mo in MoF6, bonded to 6 F", "atoms_like_it_with_itself": 1, "bond_lengths_ang": {"F": [1.86, 1.86, 1.96, 1.96, 2.14, 2.14]}, "height_over_the_clean_face's_outermost_heavy_atom_ang": 3.2, "doubt": "The atom has a moment, so its measured line is split by the hole's spin, and this is only about the mean of those parts.", "binding_energy_eV": {"r²SCAN": 229.88, "RPBE": 229.91, "PBEsol": 229.94}, "shifts": [{"from": "the substrate's own line", "eV": {"r²SCAN": 1.98, "RPBE": 2.01, "PBEsol": 2.05}, "initial-state_part_in_r²SCAN_eV": 2.24, "final-state_part_in_r²SCAN_eV": -0.26}, {"from": "free MoF6's Mo bonded to 6 F", "eV": {"r²SCAN": -9.16, "RPBE": -8.56, "PBEsol": -8.23}, "initial-state_part_in_r²SCAN_eV": -4.65, "final-state_part_in_r²SCAN_eV": -4.51}], "in_r²SCAN": {"bader_charge_without_and_with_the_hole_e": [2.47, 2.2], "species'_gain_of_bader_electrons_with_the_hole": 1.12, "moment_without_and_with_the_hole_muB": [1.57, 2.4], "correction_for_the_hole's_images_already_included_eV": 0.0}}, {"line": "F 1s", "atom": "F2", "which_is": "F in MoF6, bonded to Mo, and to Mo of the surface", "atoms_like_it_with_itself": 2, "bond_lengths_ang": {"Mo": [2.14], "surface Mo": [2.03]}, "height_over_the_clean_face's_outermost_heavy_atom_ang": 2.1, "binding_energy_eV": {"r²SCAN": 684.29, "RPBE": 684.22, "PBEsol": 684.37}, "shifts": [{"from": "free MoF6's F bonded to Mo", "eV": {"r²SCAN": -4.22, "RPBE": -4.21, "PBEsol": -3.98}, "initial-state_part_in_r²SCAN_eV": -1.72, "final-state_part_in_r²SCAN_eV": -2.5}], "in_r²SCAN": {"bader_charge_without_and_with_the_hole_e": [-0.73, -0.06], "species'_gain_of_bader_electrons_with_the_hole": 0.45, "correction_for_the_hole's_images_already_included_eV": -0.01}}, {"line": "F 1s", "atom": "F3", "which_is": "F in MoF6, bonded to Mo, and to Mo of the surface", "atoms_like_it_with_itself": 2, "bond_lengths_ang": {"Mo": [1.96], "surface Mo": [2.23]}, "height_over_the_clean_face's_outermost_heavy_atom_ang": 2.3, "binding_energy_eV": {"r²SCAN": 684.96, "RPBE": 684.89, "PBEsol": 685.03}, "shifts": [{"from": "free MoF6's F bonded to Mo", "eV": {"r²SCAN": -3.55, "RPBE": -3.54, "PBEsol": -3.33}, "initial-state_part_in_r²SCAN_eV": -0.94, "final-state_part_in_r²SCAN_eV": -2.61}], "in_r²SCAN": {"bader_charge_without_and_with_the_hole_e": [-0.69, -0.05], "species'_gain_of_bader_electrons_with_the_hole": 0.63, "correction_for_the_hole's_images_already_included_eV": 0.0}}, {"line": "F 1s", "atom": "F4", "which_is": "F in MoF6, bonded to Mo", "atoms_like_it_with_itself": 2, "bond_lengths_ang": {"Mo": [1.86]}, "height_over_the_clean_face's_outermost_heavy_atom_ang": 4.5, "doubt": "The hole draws much of an electron from the slab, although it lies over 4 Å above the surface. That state may be weak in a spectrum, whose main line would then lie higher.", "binding_energy_eV": {"r²SCAN": 683.88, "RPBE": 683.99, "PBEsol": 684.07}, "shifts": [{"from": "free MoF6's F bonded to Mo", "eV": {"r²SCAN": -4.63, "RPBE": -4.45, "PBEsol": -4.28}, "initial-state_part_in_r²SCAN_eV": -2.27, "final-state_part_in_r²SCAN_eV": -2.36}], "in_r²SCAN": {"bader_charge_without_and_with_the_hole_e": [-0.59, 0.02], "species'_gain_of_bader_electrons_with_the_hole": 0.79, "correction_for_the_hole's_images_already_included_eV": -0.08}}, {"line": "Mo 3d5/2", "atom": "Mo5", "which_is": "surface Mo bonded to 10 Mo, and to F of the species", "atoms_like_it_with_itself": 4, "bond_lengths_ang": {"Mo": "2.64 to 3.30", "species F": [2.23]}, "height_over_the_clean_face's_outermost_heavy_atom_ang": 0.0, "binding_energy_eV": {"r²SCAN": 227.81, "RPBE": 227.79, "PBEsol": 227.81}, "shifts": [{"from": "the substrate's own line", "eV": {"r²SCAN": -0.09, "RPBE": -0.1, "PBEsol": -0.08}, "initial-state_part_in_r²SCAN_eV": 0.07, "final-state_part_in_r²SCAN_eV": -0.16}], "in_r²SCAN": {"bader_charge_without_and_with_the_hole_e": [0.2, -0.22], "range_of_the_like_atoms'_initial-state_shifts_from_this_one_eV": [0.0, 0.2], "correction_for_the_hole's_images_already_included_eV": 0.0}}], "agreement_of_the_functionals": {"shifts_whose_sign_they_agree_on": 5, "shifts_whose_sign_they_disagree_on": 0, "other_shifts_within_0.1_eV_of_zero_in_one_or_more": 1, "their_mean_span": "0.30 eV, or 8% of the shifts' mean size"}, "clean_face's_top_atoms'_binding_energies_in_r²SCAN_eV": ["Mo bonded to 10 Mo, 0.0 Å deep: 227.71", "Mo bonded to 14 Mo, 2.1 Å deep: 228.03"], "structure": {"about": "In Å, with z along the outward normal. The atoms with lines are numbered, and the rest of the species and the slab's nearest atoms follow.", "cell_ang": [[10.891, 0.0, 0.0], [-3.63, 10.268, 0.0], [0.0, 0.0, 22.0]], "atoms": ["Mo1 0.00 0.00 0.00", "F2 1.51 -1.07 -1.08", "F3 1.01 1.43 -0.90", "F4 -1.06 0.75 1.33", "Mo5 -0.95 -1.35 -3.12", "F -1.51 1.07 -1.08", "F 1.06 -0.75 1.33", "F -1.01 -1.43 -0.90", "Mo -1.85 1.31 -3.06", "Mo 1.85 -1.31 -3.06", "Mo 0.95 1.35 -3.12", "Mo -1.82 -2.57 -5.30", "Mo 0.00 0.00 -5.26", "Mo -3.66 -1.31 -3.19", "Mo -0.01 -3.89 -3.19", "Mo -2.71 -0.01 -5.29", "Mo 0.90 -2.56 -5.29", "Mo -2.74 -3.88 -3.17", "Mo 3.66 1.31 -3.19", "Mo 0.01 3.89 -3.19"]}, "run_times": ["the ground state of a slab in VASP, in PBEsol and then RPBE and then r²SCAN (71 atoms): 5,235 s on 16 vCPUs (Intel Xeon).", "a core hole of a slab in VASP, in PBEsol and then RPBE and then r²SCAN, 5 runs (71 atoms): 5,154 to 13,569 s each on 16 vCPUs (AMD EPYC, Intel Xeon)."]}